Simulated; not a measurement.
{"property": "hyperfine couplings of a paramagnetic defect, as ESR and ENDOR would see them", "host": "bixbyite Y₂O₃", "formula": "Y2O3", "defect": "Al on a site of Y next to Ge on a site of Y", "symbol": "Al_Y–Ge_Y", "charge": 0, "spin_S": "1/2", "lies_on": "site 1 of Y's 2 kinds (6 O at a mean 2.28 Å in the crystal) and site 2 of Y's 2 kinds (6 O at a mean 2.28 Å in the crystal)", "method": "Every coupling is calculated by DFT, and not measured, in the plane-wave PAW program VASP 6.6.1 (a patched build), with the tensors as in Szász, Hornos, Marsman and Gali (Phys. Rev. B 88, 075202). Each is under its method's name: the screened hybrid HSE06; DD-PBE0, an unscreened hybrid with a share of 1/ε∞ = 0.267 of exact exchange (with ε∞ from r²SCAN in our DFT code); the meta-GGA r²SCAN; or the GGA PBEsol. With less exact exchange a trapped carrier tends to spread further. The cell has 160 sites, on r²SCAN's lattice from our DFT code, with the Γ point alone, a cutoff of 400 eV and the PAW files Al_GW, Ge_d_GW, O and Y_sv. The starting structure and the spin came from an earlier search over sites, shapes and spins, in r²SCAN and HSE06 in our DFT code. HSE06 relaxed it at that spin, aiming at forces under 0.05 eV/Å. Each method was then made self-consistent at that one structure and spin, from HSE06's orbitals. The contact term includes VASP's perturbative term for the core's polarisation at O, which VASP finds with a GGA's potential in every method. It leaves out the frozen core's polarisation at Al, Ge and Y. The calculation is scalar-relativistic, with no spin–orbit coupling, and so has no g shift and no orbital term. It has no vibrations either. Nuclear spins, moments and abundances are from EasySpin's table, after Stone (IAEA INDC(NDS)-0658 and 0650).", "lab_check": "For nuclei other than transition-metal guests' own, the method passed its check against 73 measured couplings of 45 centres: HSE06's median error in a coupling's size was 7%, with 65 within 30%. DD-PBE0's was 7%, r²SCAN's 10% and PBEsol's 19%. HSE06's median error in 16 measured quadrupole couplings' sizes was 8%, and 58 of 71 centres had the point group of their source's model. Signs weren't checked, and many of the measured values were read from abstracts or from others' tables. Another 8 measured centres have no finished calculation.", "known_error": "In tests in HSE06 on a few centres, the largest coupling of the atom with the most spin changed by up to 7% in a cell twice as large (5 centres, in SiC, AlN, Si₃N₄ and HfO₂), by up to 3% with a higher cutoff and finer grids (9 centres), and by under 1% when relaxed further (10). In the first two of those tests, weaker couplings changed by up to 11% and 6%. All of those were at the Γ point. For five more centres in smaller cells of InGaZnO₄, In₂O₃ and ZnO, three of them at a mean-value point, the higher cutoff and finer grids changed none by over 4%. In narrower gaps the spin reaches further, and the errors are larger: for Se⁺ in Si, in PBEsol, 512 sites on a mesh changed the nearest Si's coupling by about 20%, and a weaker one by over a factor of two. Each PAW file was tested on a few small radicals or free ions, against all-electron X2C in PySCF in the same functional, with the coupling's operator by our own code. Each isotope below has VASP's error in a for the worst test with s-like spin, and for the worst with pure p or d spin, whose a comes from polarisation alone, where there was such a test. Those errors are percentages of the all-electron HSE06 value, and a positive one lies on the side away from zero. With p or d spin, much of r²SCAN's and PBEsol's difference from HSE06 in a is this error in the core's treatment, so b and the atoms' spins compare the functionals more fairly. The field gradients weren't tested in that way. Quadrupole couplings of B, Zn, Ga, Ge and In may be somewhat off. Searching 61 defects again, with three times the random moves, found a lower state at 7 of their 183 stable charges (4%).", "definitions": "Couplings are for H = S·A·I, with the state's whole spin S, and include the sign of the isotope's magnetic moment. The isotropic part a is the contact term. The axial part b is half of the dipolar principal value of largest size, so an axial tensor has a + 2b along its axis and a − b across it. At g = 2, 28.0 MHz splits a line by 1 mT. Vzz is the electric field gradient's principal value of largest size, and η is |Vxx − Vyy|/|Vzz|. In the methods other than HSE06, b and Vzz are from the principal values whose axes lie nearest to HSE06's. An atom's spin is the net spin, in electrons, of all the space that is nearer to it than to any other atom, so a vacancy's is shared among its neighbours. The parts by angular momentum are those within its PAW sphere, which misses much of a diffuse orbital and can take in some of a neighbour's. Places are in Å from the defect's middle. They and the axes are in the Cartesian frame of the primitive cell below. A small v is a vacancy.", "notes": ["In the search this charge was never the lowest, at any Fermi level in the gap, so it would be seen only out of equilibrium, as after light or irradiation.", "The quadrupole coupling of Al may be somewhat too small, through its PAW file."], "structure_in_HSE06": {"in_words": "One Al lies 0.34 Å from a 6-fold site of Y, with 4 O at 1.82 to 1.89 Å. One Ge lies 0.30 Å from a 6-fold site of Y, with 3 O at 1.82 to 1.89 Å. Those two atoms are 3.87 Å apart.", "atoms_as_element_x_y_z_spin": ["Al 1.42 0.13 -1.31 0.00", "Ge -1.42 -0.13 1.31 0.50", "O -0.55 -1.39 0.33 0.09", "O 0.74 1.41 -0.21 0.04", "O 2.60 1.02 -2.39 0.00", "O 2.52 -0.89 -0.23 0.00", "O -2.62 -1.16 2.29 0.06", "O -2.45 0.88 0.09 0.10", "O 0.50 -1.05 -2.46 0.00", "O 0.23 -1.08 3.05 0.07", "O -2.41 1.70 2.91 0.07", "O -0.35 1.78 -2.77 0.00"]}, "spin_on_all_atoms_by_element": {"HSE06": {"Al": 0.0, "Ge": 0.5, "O": 0.47, "Y": 0.03}, "DD-PBE0": {"Al": 0.0, "Ge": 0.5, "O": 0.47, "Y": 0.03}, "r²SCAN": {"Al": 0.0, "Ge": 0.48, "O": 0.48, "Y": 0.03}, "PBEsol": {"Al": 0.0, "Ge": 0.44, "O": 0.51, "Y": 0.05}}, "isotopes": {"⁷³Ge": {"I": "9/2", "γ/2π_MHz/T": -1.49, "Q_barn": -0.19, "natural_abundance_percent": 7.73, "tests_on_radicals": {"with s-like spin": {"all_electron_a_in_HSE06_MHz": -209, "VASP's_error_percent": {"HSE06": -3, "r²SCAN": -4, "PBEsol": 0}}, "with pure p spin": {"all_electron_a_in_HSE06_MHz": -60.2, "VASP's_error_percent": {"HSE06": -12, "r²SCAN": -18, "PBEsol": 1}}, "VASP's_error_in_b_in_HSE06_percent": -1}}, "²⁷Al": {"I": "5/2", "γ/2π_MHz/T": 11.103, "Q_barn": 0.1466, "natural_abundance_percent": 100.0, "tests_on_radicals": {"with s-like spin": {"all_electron_a_in_HSE06_MHz": 640, "VASP's_error_percent": {"HSE06": -1, "r²SCAN": -5, "PBEsol": 0}}, "with pure p spin": {"all_electron_a_in_HSE06_MHz": -118, "VASP's_error_percent": {"HSE06": 4, "r²SCAN": 11, "PBEsol": -4}}, "VASP's_error_in_b_in_HSE06_percent": 0}}, "¹⁷O": {"I": "5/2", "γ/2π_MHz/T": -5.774, "Q_barn": -0.0256, "natural_abundance_percent": 0.038, "tests_on_radicals": {"with s-like spin": {"all_electron_a_in_HSE06_MHz": -275, "VASP's_error_percent": {"HSE06": 3, "r²SCAN": 15, "PBEsol": 6}}, "with pure p spin": {"all_electron_a_in_HSE06_MHz": -58.8, "VASP's_error_percent": {"HSE06": 5, "r²SCAN": 69, "PBEsol": 19}}, "VASP's_error_in_b_in_HSE06_percent": 2}}, "⁸⁹Y": {"I": "1/2", "γ/2π_MHz/T": -2.095, "natural_abundance_percent": 100.0, "tests_on_radicals": {"with pure d spin": "none", "with s-like spin": {"all_electron_a_in_HSE06_MHz": -782, "VASP's_error_percent": {"HSE06": 3, "r²SCAN": 4, "PBEsol": 3}}, "VASP's_error_in_b_in_HSE06_percent": 8}}}, "about_the_shells": "No symmetry was imposed on the runs. The approximate point group has those of the crystal's operations that keep the nearby atoms within 0.07 Å (0.2 Å in a flexible network, if its bonds match), and the main spins and their couplings within 15%, in HSE06 or on a mesh if one was run. Spins and tensors are averaged over it, since the supercell and its k-point often have less symmetry than the defect. Where they split like nuclei by more than that, the group found is too low. A shell is the nuclei of one element that lie about as far from the defect's middle and whose principal values match within about 5% of the largest, by symmetry or by chance. Its values are their mean, and its place, neighbours and axis are those of one of them. Only the defect's own atoms, those with the most spin and the most strongly coupled are given, and none that lies nearly as close to the defect's image in the next cell. The values are for one frozen structure, whose spin can be gathered on fewer atoms than ESR finds. A real centre that hops or tunnels between like distortions shows their average, and one on another of the host's sites may differ.", "approximate_point_group": "C1", "shells": [{"nucleus": "⁷³Ge", "count": 1, "role": "the defect's own and the one with the most spin in HSE06", "place_Å": "-1.42 -0.13 1.31", "neighbours": "3 O at 1.82 to 1.89 Å", "spin_on_each_atom": {"HSE06": 0.499, "DD-PBE0": 0.5, "r²SCAN": 0.484, "PBEsol": 0.437}, "spin_in_its_sphere_in_HSE06": {"s": 0.227, "p": 0.142, "d": 0.005}, "isotropic_a_MHz": {"HSE06": -808, "DD-PBE0": -814, "r²SCAN": -784, "PBEsol": -742}, "axial_b_MHz": {"HSE06": -16.9, "DD-PBE0": -17.1, "r²SCAN": -16.3, "PBEsol": -13.6}, "principal_values_in_HSE06_MHz": [-842, -791, -791], "axis_of_b_in_HSE06": "0.57 0.66 0.50", "quadrupole_coupling_eQVzz/h_MHz": {"HSE06": 20.4, "DD-PBE0": 20.6, "r²SCAN": 20.0, "PBEsol": 16.5}, "η_in_HSE06": 0.78}, {"nucleus": "²⁷Al", "count": 1, "role": "the defect's own", "place_Å": "1.42 0.13 -1.31", "from_the_nearest_atom_with_the_most_spin_Å": 3.87, "neighbours": "4 O at 1.82 to 1.89 Å", "spin_on_each_atom": {"HSE06": 0.0, "DD-PBE0": 0.0, "r²SCAN": 0.0, "PBEsol": 0.001}, "isotropic_a_MHz": {"HSE06": 0.09, "DD-PBE0": 0.05, "r²SCAN": 0.01, "PBEsol": 0.44}, "axial_b_MHz": {"HSE06": -0.24, "DD-PBE0": -0.24, "r²SCAN": -0.25, "PBEsol": -0.25}, "principal_values_in_HSE06_MHz": [0.54, -0.38, 0.13], "quadrupole_coupling_eQVzz/h_MHz": {"HSE06": -5.66, "DD-PBE0": -5.68, "r²SCAN": -5.35, "PBEsol": -5.36}, "η_in_HSE06": 0.4}, {"nucleus": "¹⁷O", "count": 1, "place_Å": "-2.45 0.88 0.09", "from_the_nearest_atom_with_the_most_spin_Å": 1.89, "neighbours": "1 Ge at 1.89 Å and 3 Y at 2.37 to 2.47 Å", "spin_on_each_atom": {"HSE06": 0.104, "DD-PBE0": 0.104, "r²SCAN": 0.103, "PBEsol": 0.104}, "spin_in_its_sphere_in_HSE06": {"s": 0.008, "p": 0.081}, "isotropic_a_MHz": {"HSE06": -63.6, "DD-PBE0": -64.3, "r²SCAN": -65.4, "PBEsol": -59.1}, "core's_part_of_a_in_HSE06_MHz": 12.9, "axial_b_MHz": {"HSE06": -16.5, "DD-PBE0": -16.7, "r²SCAN": -16.4, "PBEsol": -15.2}, "principal_values_in_HSE06_MHz": [-96.7, -47.1, -47.1], "axis_of_b_in_HSE06": "0.71 -0.18 0.68", "quadrupole_coupling_eQVzz/h_MHz": {"HSE06": -4.99, "DD-PBE0": -4.99, "r²SCAN": -4.89, "PBEsol": -4.67}, "η_in_HSE06": 0.3}, {"nucleus": "¹⁷O", "count": 1, "place_Å": "-0.55 -1.39 0.33", "from_the_nearest_atom_with_the_most_spin_Å": 1.82, "neighbours": "1 Ge at 1.82 Å and 2 Y at 2.25 to 2.32 Å", "spin_on_each_atom": {"HSE06": 0.088, "DD-PBE0": 0.088, "r²SCAN": 0.088, "PBEsol": 0.09}, "spin_in_its_sphere_in_HSE06": {"s": 0.006, "p": 0.07}, "isotropic_a_MHz": {"HSE06": -44.7, "DD-PBE0": -45.2, "r²SCAN": -46.3, "PBEsol": -41.3}, "core's_part_of_a_in_HSE06_MHz": 11.4, "axial_b_MHz": {"HSE06": -14.7, "DD-PBE0": -14.8, "r²SCAN": -14.7, "PBEsol": -13.7}, "principal_values_in_HSE06_MHz": [-74.1, -30.0, -29.9], "axis_of_b_in_HSE06": "-0.09 0.83 0.55", "quadrupole_coupling_eQVzz/h_MHz": {"HSE06": -5.44, "DD-PBE0": -5.45, "r²SCAN": -5.28, "PBEsol": -5.05}, "η_in_HSE06": 0.33}, {"nucleus": "¹⁷O", "count": 1, "place_Å": "0.23 -1.08 3.05", "from_the_nearest_atom_with_the_most_spin_Å": 2.58, "neighbours": "3 Y at 2.17 to 2.25 Å", "spin_on_each_atom": {"HSE06": 0.074, "DD-PBE0": 0.074, "r²SCAN": 0.076, "PBEsol": 0.078}, "spin_in_its_sphere_in_HSE06": {"s": 0.005, "p": 0.05}, "isotropic_a_MHz": {"HSE06": -41.4, "DD-PBE0": -41.8, "r²SCAN": -45.3, "PBEsol": -35.5}, "core's_part_of_a_in_HSE06_MHz": 7.73, "axial_b_MHz": {"HSE06": -9.88, "DD-PBE0": -9.93, "r²SCAN": -10.3, "PBEsol": -9.61}, "principal_values_in_HSE06_MHz": [-61.1, -31.5, -31.5], "axis_of_b_in_HSE06": "-0.50 0.68 -0.54", "quadrupole_coupling_eQVzz/h_MHz": {"HSE06": -1.84, "DD-PBE0": -1.85, "r²SCAN": -2.01, "PBEsol": -2.0}, "η_in_HSE06": 0.11}, {"nucleus": "¹⁷O", "count": 1, "place_Å": "-2.41 1.70 2.91", "from_the_nearest_atom_with_the_most_spin_Å": 2.63, "neighbours": "3 Y at 2.16 to 2.23 Å", "spin_on_each_atom": {"HSE06": 0.074, "DD-PBE0": 0.074, "r²SCAN": 0.076, "PBEsol": 0.078}, "spin_in_its_sphere_in_HSE06": {"s": 0.005, "p": 0.048}, "isotropic_a_MHz": {"HSE06": -40.6, "DD-PBE0": -41.1, "r²SCAN": -44.3, "PBEsol": -34.8}, "core's_part_of_a_in_HSE06_MHz": 7.5, "axial_b_MHz": {"HSE06": -9.63, "DD-PBE0": -9.68, "r²SCAN": -10.1, "PBEsol": -9.45}, "principal_values_in_HSE06_MHz": [-59.9, -31.0, -30.9], "axis_of_b_in_HSE06": "0.67 -0.54 -0.51", "quadrupole_coupling_eQVzz/h_MHz": {"HSE06": -1.9, "DD-PBE0": -1.91, "r²SCAN": -2.06, "PBEsol": -2.04}, "η_in_HSE06": 0.12}, {"nucleus": "¹⁷O", "count": 1, "place_Å": "-2.62 -1.16 2.29", "from_the_nearest_atom_with_the_most_spin_Å": 1.86, "neighbours": "1 Ge at 1.86 Å and 3 Y at 2.36 to 2.47 Å", "spin_on_each_atom": {"HSE06": 0.062, "DD-PBE0": 0.062, "r²SCAN": 0.061, "PBEsol": 0.065}, "spin_in_its_sphere_in_HSE06": {"s": 0.004, "p": 0.048}, "isotropic_a_MHz": {"HSE06": -34.3, "DD-PBE0": -34.6, "r²SCAN": -34.9, "PBEsol": -34.0}, "core's_part_of_a_in_HSE06_MHz": 7.69, "axial_b_MHz": {"HSE06": -10.2, "DD-PBE0": -10.3, "r²SCAN": -10.0, "PBEsol": -9.61}, "principal_values_in_HSE06_MHz": [-54.6, -24.2, -24.0], "axis_of_b_in_HSE06": "0.69 0.69 -0.21", "quadrupole_coupling_eQVzz/h_MHz": {"HSE06": -4.92, "DD-PBE0": -4.93, "r²SCAN": -4.83, "PBEsol": -4.58}, "η_in_HSE06": 0.15}, {"nucleus": "⁸⁹Y", "count": 1, "place_Å": "-4.21 0.04 -1.25", "from_the_nearest_atom_with_the_most_spin_Å": 3.79, "neighbours": "6 O at 2.25 to 2.37 Å", "spin_on_each_atom": {"HSE06": 0.006, "DD-PBE0": 0.006, "r²SCAN": 0.007, "PBEsol": 0.009}, "spin_in_its_sphere_in_HSE06": {"s": 0.001, "p": 0.004, "d": 0.004, "f": 0.001}, "isotropic_a_MHz": {"HSE06": -7.04, "DD-PBE0": -6.99, "r²SCAN": -7.93, "PBEsol": -8.78}, "axial_b_MHz": {"HSE06": -0.78, "DD-PBE0": -0.78, "r²SCAN": -0.86, "PBEsol": -0.88}, "principal_values_in_HSE06_MHz": [-8.6, -6.29, -6.25], "axis_of_b_in_HSE06": "0.73 0.57 0.39"}], "agreement_between_methods": {"about": "Each is against HSE06. The overlap is 1 − Σ|s − s′|/Σ(|s| + |s′|) over all atoms, and is 1 where their spins are the same. The counts and the mean are over the shells above that have a principal value of 5 MHz or more in HSE06, and the mean is of the changes' sizes, in the principal value whose axis lies nearest to that of HSE06's largest. DD-PBE0 has nearly HSE06's share of exact exchange in this host, so their agreement is little test.", "DD-PBE0": {"overlap_of_the_atoms'_spins": 1.0, "shells_with_the_same_sign_of_a": "7 of 7", "same_strongest_shell": true, "mean_change_in_the_largest_principal_value_percent": 1}, "r²SCAN": {"overlap_of_the_atoms'_spins": 0.98, "shells_with_the_same_sign_of_a": "7 of 7", "same_strongest_shell": true, "mean_change_in_the_largest_principal_value_percent": 5}, "PBEsol": {"overlap_of_the_atoms'_spins": 0.94, "shells_with_the_same_sign_of_a": "7 of 7", "same_strongest_shell": true, "mean_change_in_the_largest_principal_value_percent": 10}}, "host_crystal": {"space_group": "Ia-3", "primitive_cell_Å": ["5.3045 5.3045 5.3045", "5.3045 -5.3045 -5.3045", "-5.3045 5.3045 -5.3045"], "supercell_matrix": [[-1, 1, 0], [0, -1, 1], [1, 2, 1]], "nearest_image_Å": 15}, "run_times": ["a rough start in PBEsol or PBEsol+U, an HSE06 relaxation, and the couplings in HSE06 and then in the three other methods, in VASP (160 atoms): 5,199 s on 32 vCPUs (AMD EPYC)."]}